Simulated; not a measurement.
{"formula": "Mn2VI6", "space_group": "C2/m", "property": "magnetic ground state among collinear orders", "method": {"name": "r²SCAN+U+rVV10 (U = 1.7 eV on Mn and 1 eV on V)", "program": "dft", "known_error": "On oxides and halides with a U in our tests, it told rightly whether a magnet has a net moment or is an antiferromagnet in 158 of 184, missed measured ordered moments by 0.3 μB on average, and gave an order to 10 of 11 that really have none. Its competing phases and elements may have used any of our builds. Put on one zero, their energies agreed within 0.13 meV per atom in nine of ten, but about one magnetic run in fifty ended in another state."}, "notes": ["The moments are spins alone, and a site's is that within a sphere whose radius is about 0.4 of its atom's shortest bond.", "A label such as I2 counts that element's sites, in the structure's order.", "The values with spin–orbit coupling rest on a further run, with no atom moved and the spins started along c. All the others leave it out.", "In our tests on five chlorides and bromides, the gap in r²SCAN with a U was up to 1.5 eV too narrow."], "caution": "Some of these results are doubtful; see the notes after them.", "structure": {"cell": {"a": 18.102, "b": 4.13, "c": 8.343, "beta": 104.02}, "sites": [["Mn", "4i", 0.3332, 0, 0.667], ["V", "2a", 0, 0, 0], ["I", "4i", 0.1633, 0, 0.0853], ["I", "4i", 0.1675, 0, 0.5802], ["I", "4i", 0.4988, 0, 0.7603]], "relaxed_in": "r²SCAN+U+rVV10 (U = 1.7 eV on Mn and 1 eV on V)", "starting_structure": "a calculated one from the Alexandria database"}, "values": {"magnetic_order": "antiferromagnetic", "kind_of_order_is_decided_in_this_method": true, "net_moment_μB_per_formula_unit": 0.0, "site_moments_μB": {"Mn": [4.63, -4.63], "V": [2.7, -2.7], "I2": [0.06, -0.06]}, "with_spin_orbit": {"sizes_of_spin_moments_μB": {"Mn": 4.63, "V": 2.71}}, "without_it_on_the_same_k_points": {"sizes_of_spin_moments_μB": {"Mn": 4.63, "V": 2.7}}, "list_of_orders": [{"order": "the ground state's order (spins opposed in none of the Mn–V pairs at 4.13 Å, none of the Mn–Mn pairs at 4.13 Å and all of the Mn–V pairs at 7.23 Å)", "energy_meV_per_magnetic_atom": -0.6}, {"order": "parallel spins", "energy_meV_per_magnetic_atom": 0}, {"order": "spins opposed in 1/4 of the Mn–V pairs at 4.13 Å, 3/8 of the Mn–Mn pairs at 4.13 Å and all of the Mn–V pairs at 7.23 Å", "energy_meV_per_magnetic_atom": 0.2}, {"order": "spins opposed in all of the Mn–V pairs at 4.13 Å, none of the Mn–Mn pairs at 4.13 Å and none of the Mn–V pairs at 7.23 Å", "energy_meV_per_magnetic_atom": 0.3}, {"order": "Mn opposed to V (spins opposed in all of the Mn–V pairs at 4.13 Å, none of the Mn–Mn pairs at 4.13 Å and all of the Mn–V pairs at 7.23 Å)", "energy_meV_per_magnetic_atom": 1.2}]}, "ground_state": {"method": "r²SCAN+U+rVV10", "program": "dft", "energy_above_hull_meV_per_atom": 0}, "notes_on_the_results": {"notes": ["By their coarse meshes of k-points, the list's energies can be several meV off.", "Spins are parallel out to 7.15 Å, and opposed in all of the Mn–V pairs at 7.23 Å and in all of the Mn–Mn pairs at 7.24 Å.", "This is the lowest state found from 20 collinear starts. The list's distances and energies, per Mn or V atom, are from rougher runs with fewer k-points, on the structure relaxed from parallel spins. With the full k-points, and relaxed only where that promised a gain, this state lies 0.6 meV per Mn or V atom below parallel spins. Relaxing this order promised next to no gain, so its structure is the one to which the parallel start relaxed. The list leaves out further states, from +0.2 up."]}}